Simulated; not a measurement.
{"formula": "WO3", "space_group": "P-42_1m", "property": "spin–orbit splittings at the band edges", "method": {"name": "r²SCAN with spin–orbit coupling", "program": "dft", "known_error": "In our tests on 11 semiconductors with no atom heavier than tellurium, r²SCAN's split-off energies were typically 5% under the measured ones (in Carrier and Wei, arXiv:cond-mat/0403409), while its gaps are usually too narrow, and its spin splittings have had only one test against measurement (Sakano et al., arXiv:1205.3005)."}, "notes": ["The bands, and so the gap, were made self-consistent with spin–orbit coupling, with no atom moved.", "The remaining notes are on the crystal's structure and ground state.", "A crystal with this formula and space group has been made, but this one began from another, predicted structure, and needn't have the same arrangement of atoms.", "The gap in r²SCAN is typically 20 to 30% too narrow, by our tests.", "With spin–orbit coupling a gap in r²SCAN is usually too narrow, so it needn't be nearer the real one than the gap without."], "caution": "Some of these results are doubtful; see the notes after them.", "values": {"r²SCAN_gap_without_the_coupling_eV": 2.46, "r²SCAN_gap_with_the_coupling_eV": 2.31, "valence_top_at": "Z", "conduction_bottom_at": "Γ", "valence_spin_splitting_meV": 0, "valence_spin_splitting_coefficient_α_eV_Å": "under 0.05", "conduction_spin_splitting_meV": 0, "conduction_spin_splitting_coefficient_α_eV_Å": "under 0.05"}, "measured": ["Measured on WO3 (P21/c): band gap 2.6 eV (bulk).", "Measured on WO3 (P21/c): band gap 2.7 eV.", "Measured on WO3 (γ, monoclinic I): band gap 2.6 eV (298 K)."], "structure": {"cell": {"a": 12.007, "c": 3.97}, "sites": [["W", "2c", 0, 0.5, 0.0831], ["W", "8f", 0.0767, 0.207, 0.9293], ["O", "2c", 0, 0.5, 0.5208], ["O", "4e", 0.2879, 0.7879, 0.0163], ["O", "8f", 0.0031, 0.3446, 0.0073], ["O", "8f", 0.0689, 0.8579, 0.9958], ["O", "8f", 0.0761, 0.2069, 0.491]], "relaxed_in": "r²SCAN", "starting_structure": "a calculated one from the Alexandria database"}, "ground_state": {"method": "r²SCAN", "program": "dft", "energy_above_hull_meV_per_atom": 10, "magnetic_order": "none"}, "notes_on_the_results": {"notes": ["Without the coupling, the conduction edge at Γ has three levels within 85 meV. With it, the second pair of levels there lies 74 meV higher than the first, and the third 319 meV higher. The closest fit to one threefold level has a split-off energy of 274 meV, with the reverse of the coupling's sign in p orbitals. That doesn't count as a value, since without the coupling another level lies only 235 meV beyond them, and may be among those pairs.", "Without the coupling, the valence edge isn't a threefold level that lies clear of the other bands, so it gets no split-off energy.", "Spins at the valence edge: the band's two branches lie within 1 meV of each other. Near Z they have no splitting that is linear in k, or one with a coefficient under 0.05 eV Å.", "Spins at the conduction edge: the band's two branches lie within 1 meV of each other. Near Γ they have no splitting that is linear in k, or one with a coefficient under 0.05 eV Å. The fit gives about 0.037, which is too small to be resolved here.", "The remaining notes are on the crystal's structure and ground state.", "The crystal lies 10 meV per atom above another structure of this formula, a measured one (COD 2106293) in space group P-1.", "The ground state's band edges weren't searched for again with spin–orbit coupling, so its gap with that may be too wide."]}, "run_times": {"this_property": ["r²SCAN+SOC single point with band energies (40 atoms, 16 k-points, with a search for the band edges over many further k-points): 3.2 min on 16 vCPUs (AMD EPYC)."]}}